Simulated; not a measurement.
{"material": "Os(0001) on PtCoO₂(11−20) (delafossite structure)", "family": "metal films on metallic oxides", "design": {"metal": "Os(0001)", "substrate": "PtCoO2(11-20)"}, "interface": "Os(0001) on PtCoO₂(11−20) (delafossite structure)", "metal_structure": "hcp", "model": "A clean film on a clean face, at 0 K. It is strained to a common cell with at least six of its atoms to a layer, and never to a smaller one or a multiple of that, even where the two lattices match, so it usually meets the face at many different sites. The work of adhesion is the work to part them, or twice the metal's surface energy if that is less. The contact angle follows from it by the Young–Dupré equation.", "method": "r²SCAN+rVV10 with PAW at 450 eV, in the DFT code. The learned potential PET-MAD searched for the face's reconstruction and the film's placing, and DFT relaxed the lowest that it found, with the ceramic's lower half held and the film's outer layers rigid. There is no dipole correction. Each material's crystal and surface energy, and an insulator's band edges, were calculated once beforehand, and aren't among this design's timed runs.", "check_against_measurements": {"summary": "No measurement of wetting was found for these crystals, so the values are unchecked. On insulating oxides and halides, the same method's changes were 0.73 J/m² off, against 0.84 for predicting none.", "properties": {}}, "caution": "Some of these results are doubtful; see the notes after them.", "work_of_adhesion_J_per_m2": 3.08, "work_to_part_J_per_m2": 3.08, "work_to_part_before_sides_relax_J_per_m2": 3.4, "work_to_part_by_PET_MAD_J_per_m2": 2.47, "given_back_as_sides_relax_J_per_m2": {"film": 0.11, "ceramic": 0.21}, "contact_angle_degrees": 99, "metal_surface_energy_J_per_m2": 3.64, "ceramic_surface_energy_mean_of_both_faces_J_per_m2": 2.42, "first_layer_above_highest_ceramic_atom_angstrom": 2.08, "first_layer_to_nearest_ceramic_atom": {"Os–Co": {"least_angstrom": 2.44, "mean_angstrom": 3.02, "film_atoms": 9, "film_atoms_near_the_least": 5, "near_means_within_angstrom": 0.35}, "Os–Pt": {"least_angstrom": 2.47, "mean_angstrom": 3.13, "film_atoms": 9, "film_atoms_near_the_least": 3, "near_means_within_angstrom": 0.35}, "Os–O": {"least_angstrom": 2.14, "mean_angstrom": 2.71, "film_atoms": 9, "film_atoms_near_the_least": 3, "near_means_within_angstrom": 0.35}}, "in_the_top_angstrom_of_a_cell_of_the_bare_face": "2 O, 1 Co and 1 Pt", "area_angstrom2": 57.7, "film_principal_strains": [0.0439, -0.0493], "angle_as_laid_between_film_shortest_in_plane_bond_and_face_shortest_repeat_degrees": 27.5, "k_mesh": [5, 2, 1], "crystals": ["PtCoO₂ is indexed in R-3m, with a = 2.811 Å, c = 17.763 Å, as DFT relaxed it. It started from the Materials Project's entry mp-19210, which PET-MAD relaxed first."], "structure_relaxed_by_PET_MAD": {"cell_angstrom": [[4.869, 0.0, 0.0], [1.623, 11.842, 0.0], [0.0, 0.0, 26.687]], "elements": ["Co", "Co", "Pt", "Pt", "O", "O", "O", "O", "Co", "Co", "Pt", "Pt", "O", "O", "O", "O", "Co", "Co", "Pt", "Pt", "O", "O", "O", "O", "Co", "Co", "Pt", "Pt", "O", "O", "O", "O", "Co", "Co", "Pt", "Pt", "O", "O", "O", "O", "Co", "Co", "Pt", "Pt", "O", "O", "O", "O", "Os", "Os", "Os", "Os", "Os", "Os", "Os", "Os", "Os", "Os", "Os", "Os", "Os", "Os", "Os", "Os", "Os", "Os", "Os", "Os", "Os", "Os", "Os", "Os", "Os", "Os", "Os", "Os", "Os", "Os", "Os", "Os", "Os", "Os", "Os", "Os"], "positions_angstrom": [[4.06, 2.964, 5.564], [2.437, 8.886, 5.564], [2.437, 0.004, 5.669], [0.814, 5.925, 5.669], [0.752, 3.955, 5.501], [3.998, 9.876, 5.501], [2.497, 1.975, 5.5], [5.743, 7.896, 5.5], [1.624, 2.963, 6.836], [4.87, 8.884, 6.836], [0.002, 0.002, 6.892], [3.248, 5.923, 6.892], [3.232, 3.935, 6.9], [1.609, 9.856, 6.9], [4.885, 1.99, 6.898], [3.262, 7.911, 6.898], [4.058, 2.96, 8.314], [2.435, 8.882, 8.314], [2.435, 0.0, 8.314], [0.812, 5.921, 8.314], [0.812, 3.927, 8.314], [4.058, 9.848, 8.314], [2.435, 1.994, 8.314], [5.681, 7.915, 8.314], [1.651, 2.956, 9.723], [4.846, 8.88, 9.728], [0.005, -0.007, 9.712], [3.236, 5.922, 9.699], [3.27, 3.92, 9.726], [1.612, 9.831, 9.737], [4.892, 1.999, 9.702], [3.214, 7.931, 9.745], [4.127, 2.944, 11.141], [2.381, 8.878, 11.196], [2.452, -0.007, 11.096], [0.803, 5.913, 11.104], [0.868, 3.925, 11.138], [4.011, 9.837, 11.152], [2.501, 1.988, 11.125], [5.637, 7.908, 11.139], [1.721, 3.009, 12.616], [4.798, 8.805, 12.59], [0.032, 0.018, 12.413], [3.242, 5.88, 12.382], [3.355, 3.88, 12.57], [1.46, 9.865, 12.57], [5.026, 1.984, 12.444], [3.194, 7.89, 12.585], [5.946, 4.554, 14.695], [3.622, 3.231, 14.648], [6.155, 1.87, 14.735], [5.78, 7.148, 14.708], [3.463, 5.823, 14.836], [5.786, 9.764, 14.654], [8.174, 8.416, 14.67], [5.465, 12.388, 14.763], [7.98, 11.157, 14.722], [6.729, 5.876, 16.88], [4.424, 4.527, 16.846], [6.923, 3.241, 16.798], [6.579, 8.503, 16.812], [4.246, 7.198, 16.841], [6.397, 11.126, 16.836], [4.073, 9.811, 16.798], [4.56, 1.932, 16.839], [8.723, 12.45, 16.85], [6.017, 4.539, 19.031], [3.672, 3.223, 19.031], [6.197, 1.907, 19.031], [5.837, 7.171, 19.031], [3.492, 5.855, 19.031], [5.656, 9.802, 19.031], [8.181, 8.486, 19.031], [5.476, 12.434, 19.031], [8.001, 11.118, 19.031], [6.738, 5.855, 21.187], [4.394, 4.539, 21.187], [6.919, 3.223, 21.187], [6.558, 8.486, 21.187], [4.213, 7.171, 21.187], [6.378, 11.118, 21.187], [4.033, 9.802, 21.187], [4.574, 1.908, 21.187], [8.722, 12.434, 21.187]]}, "structure_relaxed_by_DFT": {"cell_angstrom": [[4.869, 0.0, 0.0], [1.623, 11.842, 0.0], [0.0, 0.0, 26.687]], "elements": ["Co", "Co", "Pt", "Pt", "O", "O", "O", "O", "Co", "Co", "Pt", "Pt", "O", "O", "O", "O", "Co", "Co", "Pt", "Pt", "O", "O", "O", "O", "Co", "Co", "Pt", "Pt", "O", "O", "O", "O", "Co", "Co", "Pt", "Pt", "O", "O", "O", "O", "Co", "Co", "Pt", "Pt", "O", "O", "O", "O", "Os", "Os", "Os", "Os", "Os", "Os", "Os", "Os", "Os", "Os", "Os", "Os", "Os", "Os", "Os", "Os", "Os", "Os", "Os", "Os", "Os", "Os", "Os", "Os", "Os", "Os", "Os", "Os", "Os", "Os", "Os", "Os", "Os", "Os", "Os", "Os"], "positions_angstrom": [[4.06, 2.964, 5.564], [2.437, 8.886, 5.564], [2.437, 0.004, 5.669], [0.814, 5.925, 5.669], [0.752, 3.955, 5.501], [3.998, 9.876, 5.501], [2.497, 1.975, 5.5], [5.743, 7.896, 5.5], [1.624, 2.963, 6.836], [4.87, 8.884, 6.836], [0.002, 0.002, 6.892], [3.248, 5.923, 6.892], [3.232, 3.935, 6.9], [1.609, 9.856, 6.9], [4.885, 1.99, 6.898], [3.262, 7.911, 6.898], [4.058, 2.96, 8.314], [2.435, 8.882, 8.314], [2.435, 0.0, 8.314], [0.812, 5.921, 8.314], [0.812, 3.927, 8.314], [4.058, 9.848, 8.314], [2.435, 1.994, 8.314], [5.681, 7.915, 8.314], [1.658, 2.961, 9.719], [4.844, 8.883, 9.724], [0.011, -0.002, 9.689], [3.239, 5.926, 9.672], [3.272, 3.93, 9.717], [1.607, 9.842, 9.722], [4.902, 1.996, 9.695], [3.215, 7.926, 9.736], [4.142, 2.951, 11.141], [2.374, 8.889, 11.19], [2.458, 0.003, 11.07], [0.808, 5.921, 11.08], [0.877, 3.938, 11.12], [4.007, 9.85, 11.124], [2.512, 1.991, 11.106], [5.632, 7.912, 11.131], [1.741, 3.017, 12.619], [4.781, 8.833, 12.582], [0.034, 0.032, 12.398], [3.246, 5.891, 12.359], [3.361, 3.888, 12.548], [1.457, 9.874, 12.556], [5.043, 2.0, 12.443], [3.19, 7.906, 12.566], [5.939, 4.523, 14.683], [3.595, 3.218, 14.621], [6.124, 1.847, 14.708], [5.775, 7.105, 14.693], [3.439, 5.814, 14.816], [5.755, 9.733, 14.647], [8.139, 8.403, 14.648], [5.452, 12.361, 14.734], [7.929, 11.144, 14.706], [6.7, 5.841, 16.839], [4.383, 4.507, 16.809], [6.883, 3.211, 16.773], [6.547, 8.475, 16.779], [4.211, 7.17, 16.806], [6.36, 11.103, 16.808], [4.032, 9.786, 16.766], [4.524, 1.901, 16.791], [8.699, 12.421, 16.794], [5.98, 4.505, 18.95], [3.636, 3.19, 18.95], [6.161, 1.874, 18.95], [5.8, 7.137, 18.95], [3.455, 5.821, 18.95], [5.62, 9.768, 18.95], [8.144, 8.453, 18.95], [5.439, 12.4, 18.95], [7.964, 11.084, 18.95], [6.702, 5.821, 21.106], [4.357, 4.505, 21.106], [6.882, 3.19, 21.106], [6.521, 8.453, 21.106], [4.177, 7.137, 21.106], [6.341, 11.084, 21.106], [3.996, 9.769, 21.106], [4.537, 1.874, 21.106], [8.686, 12.4, 21.106]]}, "notes_on_the_results": {"known_limit": "There is no Hubbard U, and no spin unless the metal is a magnet, so the oxide's metal ions at the cut face may be poorly described. "}, "run_times": ["search of a film's placings with PET-MAD (84 atoms): 66 s on 16 vCPUs (AMD EPYC).", "r²SCAN+rVV10 relaxation of a slab, 5 runs (36 to 84 atoms): 56 to 213 s each on 16 vCPUs (AMD EPYC)."]}